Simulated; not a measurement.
{"title": "Diffusion of Li through Ti, as an interstitial", "series": ["Guests in Ti, between the sites", "Li in elemental metals, between the sites"], "method": "Plane-wave PAW DFT in our DFT code, in a neutral periodic cell of the ideal crystal, of fixed size, at 0 K, with no zero-point energy or spin–orbit coupling. The learned potential PET-OMat-S 1.0 proposed starting structures, and gives none of the values. r²SCAN relaxed them with quicker settings: a 2×2×2 k-mesh, a smearing of 0.2 eV, coarser grids, larger cores for a host's late metals, and plane waves that fade out around 390 eV. r²SCAN's energies are single points at those structures, on a 6×6×5 mesh (interpolated from a coarser one) with that cutoff at 390 eV and a search for lower electronic and magnetic states, and are extrapolated from a smearing of 0.1 eV to none. PBEsol, RPBE and optB86b-vdW gave single points on the coarse mesh, with spin only where r²SCAN has moments and with those structures stretched to each one's own lattice, and take r²SCAN's correction for the mesh.", "search": "The potential found 8 forms and tried 28 paths between them. r²SCAN then made 17 relaxations, screened the saddles that could matter by single points, and made 17 climbing-image elastic bands, from bent starts. No saddle's vibrations were calculated. The search lets the guest push out a host atom that stays near, but adds no other defect to the ideal crystal. This is diffusion through the perfect lattice, while in a real film grain boundaries are often much faster.", "definitions": "The migration barrier is the highest saddle of the lowest path found on which the guest can travel without end, over the defect's lowest form. The highest saddle over the guest's own element is the solution energy plus the barrier. The guest comes from body-centred cubic Li. A relaxation volume is by how much the defect would swell the crystal at a fixed shape (which the bulk modulus also assumes), and directions are on the conventional cell's three axes.", "known_errors": "Against measurements, the main method's activation energies, by the lower of both routes, were 24% off on average (0.28 eV, and at worst 56% too low, for Ni in Zr) for 5 fast diffusers in Ti and Zr. Differences between guests in one host were off by 0.26 eV, which is 26% of their mean size, and 6 of the 6 over 0.3 eV had the right sign. That misses our mark for the values. The barrier wasn't checked apart from the other terms. In tests, a final mesh 1.6 times as dense moved 9 barriers by 0.01 eV on average (0.4% of their size, and 0.03 eV at most), and 21 vacancies' formation energies by 0.03 eV on average (1.4% of their size, and 0.13 eV at most). Cells of twice the size moved 14 barriers by 0.09 eV on average (3.0% of their size, and 0.39 eV at most), and 12 vacancies' formation energies by 0.07 eV on average (2.3% of their size, and 0.29 eV at most). VASP in our DFT code's place moved 7 barriers by 0.01 eV on average (0.3% of their size, and 0.02 eV at most), and 4 vacancies' formation energies by 0.01 eV on average (0.3% of their size, and 0.02 eV at most). The search can miss a lower path or form. Of 53 routes that a test searched again, twice as hard and with other potentials, 4 ended with a saddle or a resting form over 0.1 eV lower, and 2 with one that much higher, by up to 23% of the barrier. ", "doubts": ["Some of these results are doubtful; see the notes after them."], "host": {"name": "Ti", "structure": "hexagonal close-packed", "space_group": "P6_3/mmc (194)", "r²SCAN lattice constants, Å": [2.936, 2.936, 4.639], "r²SCAN bulk modulus, GPa": 117, "supercell": "96 sites, at least 11.74 Å from their images"}, "values": {"migration barrier, eV": {"r²SCAN": 0.2, "PBEsol": 0.23, "RPBE": 0.14, "optB86b-vdW": 0.19}, "solution energy, eV": {"r²SCAN": 2.77, "PBEsol": 2.7, "RPBE": 2.73, "optB86b-vdW": 2.74}, "highest saddle over the guest's own element, eV": {"r²SCAN": 2.98, "PBEsol": 2.94, "RPBE": 2.87, "optB86b-vdW": 2.92}, "highest saddle over the guest on a host's site, eV": {"r²SCAN": 1.99, "PBEsol": 2.02, "RPBE": 2.02, "optB86b-vdW": 2.01}, "directions": "That barrier is for travel along [0 0 1] or any equivalent.", "migration barrier in all three dimensions (an upper bound), eV": {"r²SCAN": 0.41, "PBEsol": 0.38, "RPBE": 0.38, "optB86b-vdW": 0.35}, "agreement": "r²SCAN, PBEsol, RPBE and optB86b-vdW put the migration barrier from 0.14 to 0.23 eV, a spread of 45% of r²SCAN's value."}, "rates": {"about": "Each is log₁₀ of a rate in s⁻¹, as ν exp(−E/kT) with that functional's energy. ν is 4.9 THz, the frequency in a sine-shaped well of the limiting hop's r²SCAN height, length and mass. That leaves out the entropy and the number of equivalent hops, which can add two or more decades, and an error of 0.1 eV is 0.75 decades at 400 °C. Where the barrier is under a few kT, this law doesn't hold.", "one interstitial's passages over the highest saddle": {"100 °C": {"r²SCAN": 9.9, "PBEsol": 9.6, "RPBE": 10.8, "optB86b-vdW": 10.2}, "400 °C": {"r²SCAN": 11.2, "PBEsol": 11.0, "RPBE": 11.7, "optB86b-vdW": 11.3}, "800 °C": {"r²SCAN": 11.7, "PBEsol": 11.6, "RPBE": 12.0, "optB86b-vdW": 11.8}}}, "the lowest form, in r²SCAN": {"form": "The guest lies off the sites, 1.74 Å from the nearest.", "guest's nearest atoms' distances, Å": {"Ti": [2.16, 2.16, 2.16, 2.68, 2.68, 2.68]}, "guest's moment, μB": 0.0, "relaxation volume, Å³": 12.9, "atoms around the guest (x y z from it, Å)": "Ti 1.81 -1.05 -0.53; Ti 0.00 2.10 -0.53; Ti -1.82 -1.05 -0.53; Ti 1.49 0.86 2.06; Ti -1.49 0.86 2.06; Ti 0.00 -1.72 2.06; Ti 1.47 0.85 -2.66; Ti 0.00 -1.70 -2.66; Ti -1.48 0.85 -2.66; Ti 2.90 1.67 -0.33; Ti 0.00 -3.35 -0.33; Ti -2.90 1.67 -0.33"}, "the highest saddle, in r²SCAN": {"on a hop in which": "the guest moves 2.32 Å", "guest's nearest atoms' distances, Å": {"Ti": [2.38, 2.38, 2.38, 2.39, 2.39, 2.4]}, "guest's moment, μB": 0.02, "relaxation volume, Å³": 15.0, "atoms around the guest (x y z from it, Å)": "Ti -1.68 -0.96 1.39; Ti 0.03 -1.94 -1.39; Ti -1.67 0.99 -1.39; Ti 1.70 -0.95 1.38; Ti 0.02 1.95 1.38; Ti 1.70 0.98 -1.38; Ti -2.85 -1.64 -1.08; Ti 0.01 -3.30 1.08; Ti -2.86 1.67 1.08; Ti 0.02 3.33 -1.08"}, "path": {"about": "Energies here are r²SCAN's with the quicker settings, over form A, which is the lowest with the final ones. These hops can be repeated without end, and each round advances the guest by 2.32 Å along [0 0 1] on average.", "forms": {"A": {"energy, eV": 0.0, "form": "The guest lies off the sites, 1.74 Å from the nearest."}}, "hops": [{"from": "A", "to": "A", "in which": "the guest moves 2.32 Å", "top, eV": 0.19}]}, "notes_on_the_results": {"doubts": ["The search stopped with hops still untried that might give a lower path."]}, "run_times": ["r²SCAN relaxation of the perfect supercell, in our DFT code (96 atoms): 96 s on 16 vCPUs (AMD EPYC).", "r²SCAN single points at the full cutoff, on the fine mesh with a search for lower electronic states, and on the coarse mesh, in our DFT code, 5 runs (96 to 97 atoms): 514 to 3,773 s each on 16 vCPUs (AMD EPYC).", "single points in PBEsol, RPBE, optB86b-vdW, in our DFT code, 2 runs (96 to 97 atoms): 118 to 1,304 s each on 8 vCPUs (AMD EPYC).", "relaxations of a reference crystal or molecule in each functional, in our DFT code, 4 runs (2 atoms): 6 to 13 s each on 8 vCPUs (AMD EPYC).", "a search for forms and paths with the learned potential PET-OMat-S 1.0, which only proposes structures (97 atoms): 201 s on 8 vCPUs (Intel Xeon).", "a stretch of the search for the lowest path, which is many r²SCAN relaxations and elastic bands, in our DFT code, 8 runs (97 atoms): 1 to 5,852 s each on 16 vCPUs (AMD EPYC, AMD EPYC 9755, Intel Xeon)."]}